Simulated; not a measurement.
{"formula": "CeZnGa", "space_group": "P6_3/mmc", "property": "relaxed structure and formation energy", "method": {"name": "r²SCAN", "program": "dft", "known_error": "On alloys and other crystals with few anions or none in our tests, it missed measured formation enthalpies by 0.05 eV per atom and volumes by 1.5% on average."}, "notes": ["A learned potential took the relaxation's first steps, and DFT finished it. No distortion of lower symmetry was looked for, except any that an order of spins or orbitals brings, so the crystal may be unstable against one.", "The hull is built from a list of measured and predicted phases of these elements, in the same method. Most of those were relaxed by a learned potential and then loosely by DFT, which in a few left the potential's cell as it was.", "The states at the Fermi level are averaged over about 0.1 eV.", "The formation energy is relative to fcc Ce, hcp Zn and α-Ga.", "A real form can lie above another if it is made at high pressure or temperature. DFT can also misrank two forms, as r²SCAN puts rutile above anatase, and hcp Co above bcc.", "r²SCAN leaves the 4f electron of trivalent Ce at the Fermi level, which can make an insulator a metal. A partly filled 4f shell has several states in r²SCAN, and a calculation can end in one that is up to 0.1 eV per atom above the lowest.", "r²SCAN can give a metal moments that are too large, or that the real one lacks, and can choose the wrong order.", "The moment on Ce is the spin alone, without the orbital moment, which opposes the spin and is usually larger."], "values": {"formation_energy_eV_per_atom": -0.558, "energy_above_hull_meV_per_atom": 18, "cohesive_energy_eV_per_atom": 3.32, "band_gap_eV": 0.0, "states_at_fermi_level_per_eV_per_atom": 0.32, "unenhanced_sommerfeld_coefficient_mJ_per_K2_per_mol_of_atoms": 0.75, "density_g_per_cm3": 6.88, "volume_Å3_per_atom": 22.15, "magnetic_order": "antiferromagnetic", "kind_of_order_is_decided_in_this_method": true, "net_moment_μB_per_formula_unit": 0.0, "dimensions_of_bonding": 3, "is_polar": false, "nearest_neighbours_Å": {"Zn–Ga": 2.58, "Ce–Zn": 3.22}, "neighbours": {"Ce": "6 Zn at 3.22 Å, 6 Ga at 3.22 Å and 2 Ce at 3.83 Å", "Zn": "3 Ga at 2.58 Å and 6 Ce at 3.22 Å", "Ga": "3 Zn at 2.58 Å and 6 Ce at 3.22 Å"}, "lowest_mixture_of_other_formulas": [{"formula": "Ce2Zn3Ga", "space_group": "Cm", "share_of_atoms": 0.667, "formation_energy_eV_per_atom": -0.46, "structure_is_by_analogy": true}, {"formula": "CeGa2", "space_group": "I4_1/amd", "share_of_atoms": 0.333, "formation_energy_eV_per_atom": -0.733, "structure_is_by_analogy": true}], "energy_above_that_mixture_meV_per_atom": -7}, "structure": {"cell": {"a": 4.476, "c": 7.66}, "sites": [["Ce", "2a", 0, 0, 0], ["Zn", "2c", "1/3", "2/3", 0.25], ["Ga", "2d", "1/3", "2/3", 0.75]], "relaxed_in": "r²SCAN", "before_relaxation": {"source": "a calculated one from the Materials Project", "space_group": "P6_3/mmc", "cell": {"a": 4.472, "c": 7.464}, "sites": [["Ce", "2a", 0, 0, 0], ["Zn", "2c", "1/3", "2/3", 0.25], ["Ga", "2d", "1/3", "2/3", 0.75]]}}, "notes_on_the_results": {"notes": ["The crystal lies 18 meV per atom above another structure of this formula, one built by analogy with a form of ErZnGa, in space group P6_3mc. That structure has a formation energy of −0.576 eV per atom and 22.3 Å³ per atom, and is listed with 6 atoms in its primitive cell. On its own mesh of k-points, that structure's gap is zero in r²SCAN.", "The relaxed crystal is itself among the listed phases, one from the Materials Project, and the Materials Project or the COD lists a sample in its space group."]}, "run_times": {"relaxation_and_ground_state": ["r²SCAN single point, 10 runs: from 9 s (6 atoms, 405 k-points, light settings) to 1.9 min (12 atoms, 243 k-points, spin-polarised, light settings) on 4 vCPUs (AMD EPYC), summing to 10 min.", "r²SCAN single point, 5 runs (12 atoms, spin-polarised): from 58 s (250 k-points, light settings) to 91 s (300 k-points, light settings) on 16 vCPUs (AMD EPYC), summing to 6.1 min.", "r²SCAN relaxation, 2 runs (spin-polarised): 83 s (6 atoms, 405 k-points, 7 steps) and 2.3 min (12 atoms, 160 k-points, 5 steps) on 16 vCPUs (AMD EPYC).", "r²SCAN single point with band energies (12 atoms, 504 k-points, bands at 141 k-points, spin-polarised): 1.7 min on 16 vCPUs (AMD EPYC).", "Together these used 3.8 vCPU-hours."]}}